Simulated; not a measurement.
{"material": "amorphous AlLaO₃ on 4H-SiC", "family": "amorphous insulators on GaN and silicon carbide", "design": {"channel": "4H-SiC", "host": "La", "guest": "Al", "share": 0.5, "nitrogen": 0}, "what": "one periodic stack of amorphous AlLaO₃ and 4H-SiC(0001), with two interfaces", "formula": "Al20La20C120H24O72Si120", "method": "Quenched from the melt with the learned potential PET-MAD, and partly relaxed in r²SCAN with the channel's inner planes held. The barriers use this stack's line-up, HSE06 edges for the channel, and dielectric-dependent PBE0 edges for the vibrating glass. The channel is two mirrored halves, whose backs are capped with hydrogen and face each other across a gap.", "check_against_measurements": {"summary": "Barriers for holes were compared with 18 photoemission values from three groups, mostly of simple oxides on GaN. A change of insulator within one group's values was 0.63 eV off, against 1.03 eV for predicting no change, but among the metal oxides alone it was hardly better than predicting no change. Barriers for electrons failed the same check (1.6 eV off, no better than no change), and oxynitrides, the interface's own dipole and the other properties are unchecked.", "properties": {"barrier for holes": {"bar": "missed, with an error in a change of 0.63 eV, where 0.5 was allowed and predicting no change gives 1.03", "least_change_taken_as_resolved": "0.65 eV"}}, "failed": {"barrier for electrons": "an error in a change of 1.63 eV, against a bar of 0.50 and 1.60 for predicting no change"}}, "caveats": ["The hybrid's gaps of these glasses can miss those of real films by about 2 eV either way. Silica's is 9.9 eV against a measured 8.9 (Afanas'ev and Stesmans, 2000), and MgO's barriers on GaN are 2.3 eV for holes and 0.1 for electrons, against a measured 1.2 and 2.8 (Supardan and colleagues, 2019)."], "caution": "Some of these results are doubtful; see the notes after them.", "against_photoemission": "This very pair wasn't compared. In the check's Al₂O₃ on 4H-SiC, the insulator's conduction edge over the channel's valence edge is 0.82 eV below one group's measured value, and the barrier for holes is 0.71 eV above one group's measured value. In the check's Al₂Hf₂O₇ on 4H-SiC, the insulator's conduction edge over the channel's valence edge is 0.24 eV below one group's measured value, and the barrier for holes is 1.01 eV above one group's measured value. This design may miss by another amount.", "quench_ps": 13.8, "barriers_ev": {"electrons": 0.616, "holes": 2.389}, "r2scan_gap_at_one_k_point_ev": 2.898, "largest_force_left_ev_angstrom": 0.195, "structure_from_learned_potential": {"lattice_angstrom": [[9.228, 5.328, 0.0], [-9.228, 5.328, 0.0], [0.0, 0.0, 46.207]], "sites_fractional": [["Si", 0.0008, 0.5025, 0.5955], ["Si", 0.1676, 0.8361, 0.5942], ["Si", 0.0029, 0.0051, 0.5921], ["Si", 0.1698, 0.3364, 0.5893], ["Si", 0.3348, 0.67, 0.5918], ["Si", 0.3342, 0.1713, 0.594], ["Si", 0.5063, 0.5034, 0.5913], ["Si", 0.6692, 0.8337, 0.5924], ["Si", 0.5059, 0.0014, 0.5938], ["Si", 0.6656, 0.3324, 0.5937], ["Si", 0.8343, 0.668, 0.5928], ["Si", 0.8351, 0.1682, 0.5938], ["C", 0.1666, 0.6692, 0.5805], ["C", 0.3367, 0.0018, 0.5814], ["C", 0.1683, 0.1684, 0.5784], ["C", 0.3382, 0.5047, 0.578], ["C", 0.5024, 0.835, 0.5793], ["C", 0.5011, 0.3346, 0.5793], ["C", 0.6706, 0.6694, 0.5788], ["C", 0.8349, 0.0024, 0.5794], ["C", 0.669, 0.1674, 0.5797], ["C", 0.8344, 0.5009, 0.5805], ["C", 0.0023, 0.8359, 0.5796], ["C", 0.9998, 0.3357, 0.5801], ["Si", 0.166, 0.6671, 0.539], ["Si", 0.334, 0.0002, 0.5393], ["Si", 0.167, 0.1665, 0.538], ["Si", 0.3345, 0.501, 0.5377], ["Si", 0.5004, 0.8339, 0.5384], ["Si", 0.5, 0.3332, 0.5386], ["Si", 0.6675, 0.6671, 0.5381], ["Si", 0.8335, 0.0006, 0.5385], ["Si", 0.667, 0.1666, 0.5388], ["Si", 0.8336, 0.5, 0.5391], ["Si", 0.0005, 0.8336, 0.5386], ["Si", 0.9989, 0.3337, 0.5387], ["C", 0.1667, 0.5, 0.5251], ["C", 0.3333, 0.8333, 0.5251], ["C", 0.1667, 1.0, 0.5251], ["C", 0.3333, 0.3333, 0.5251], ["C", 0.5, 0.6667, 0.5251], ["C", 0.5, 0.1667, 0.5251], ["C", 0.6667, 0.5, 0.5251], ["C", 0.8333, 0.8333, 0.5251], ["C", 0.6667, 1.0, 0.5251], ["C", 0.8333, 0.3333, 0.5251], ["C", 0.0, 0.6667, 0.5251], ["C", 0.0, 0.1667, 0.5251], ["Si", 0.1667, 0.5, 0.4841], ["Si", 0.3333, 0.8333, 0.4841], ["Si", 0.1667, 1.0, 0.4841], ["Si", 0.3333, 0.3333, 0.4841], ["Si", 0.5, 0.6667, 0.4841], ["Si", 0.5, 0.1667, 0.4841], ["Si", 0.6667, 0.5, 0.4841], ["Si", 0.8333, 0.8333, 0.4841], ["Si", 0.6667, 1.0, 0.4841], ["Si", 0.8333, 0.3333, 0.4841], ["Si", 0.0, 0.6667, 0.4841], ["Si", 0.0, 0.1667, 0.4841], ["C", 0.1667, 0.6667, 0.4704], ["C", 0.3333, 0.0, 0.4704], ["C", 0.1667, 0.1667, 0.4704], ["C", 0.3333, 0.5, 0.4704], ["C", 0.5, 0.8333, 0.4704], ["C", 0.5, 0.3333, 0.4704], ["C", 0.6667, 0.6667, 0.4704], ["C", 0.8333, 0.0, 0.4704], ["C", 0.6667, 0.1667, 0.4704], ["C", 0.8333, 0.5, 0.4704], ["C", 0.0, 0.8333, 0.4704], ["C", 0.0, 0.3333, 0.4704], ["Si", 0.1667, 0.6667, 0.4296], ["Si", 0.3333, 0.0, 0.4296], ["Si", 0.1667, 0.1667, 0.4296], ["Si", 0.3333, 0.5, 0.4296], ["Si", 0.5, 0.8333, 0.4296], ["Si", 0.5, 0.3333, 0.4296], ["Si", 0.6667, 0.6667, 0.4296], ["Si", 0.8333, 0.0, 0.4296], ["Si", 0.6667, 0.1667, 0.4296], ["Si", 0.8333, 0.5, 0.4296], ["Si", 0.0, 0.8333, 0.4296], ["Si", 0.0, 0.3333, 0.4296], ["C", 1.0, 0.5, 0.4161], ["C", 0.1667, 0.8333, 0.4161], ["C", 0.0, 0.0, 0.4161], ["C", 0.1667, 0.3333, 0.4161], ["C", 0.3333, 0.6667, 0.4161], ["C", 0.3333, 0.1667, 0.4161], ["C", 0.5, 0.5, 0.4161], ["C", 0.6667, 0.8333, 0.4161], ["C", 0.5, 1.0, 0.4161], ["C", 0.6667, 0.3333, 0.4161], ["C", 0.8333, 0.6667, 0.4161], ["C", 0.8333, 0.1667, 0.4161], ["Si", 1.0, 0.5, 0.3751], ["Si", 0.1667, 0.8333, 0.3751], ["Si", 0.0, 0.0, 0.3751], ["Si", 0.1667, 0.3333, 0.3751], ["Si", 0.3333, 0.6667, 0.3751], ["Si", 0.3333, 0.1667, 0.3751], ["Si", 0.5, 0.5, 0.3751], ["Si", 0.6667, 0.8333, 0.3751], ["Si", 0.5, 1.0, 0.3751], ["Si", 0.6667, 0.3333, 0.3751], ["Si", 0.8333, 0.6667, 0.3751], ["Si", 0.8333, 0.1667, 0.3751], ["C", 0.1667, 0.6667, 0.3615], ["C", 0.3333, 0.0, 0.3615], ["C", 0.1667, 0.1667, 0.3615], ["C", 0.3333, 0.5, 0.3615], ["C", 0.5, 0.8333, 0.3615], ["C", 0.5, 0.3333, 0.3615], ["C", 0.6667, 0.6667, 0.3615], ["C", 0.8333, 0.0, 0.3615], ["C", 0.6667, 0.1667, 0.3615], ["C", 0.8333, 0.5, 0.3615], ["C", 0.0, 0.8333, 0.3615], ["C", 0.0, 0.3333, 0.3615], ["H", 0.1667, 0.6667, 0.3383], ["H", 0.3333, 0.0, 0.3383], ["H", 0.1667, 0.1667, 0.3383], ["H", 0.3333, 0.5, 0.3383], ["H", 0.5, 0.8333, 0.3383], ["H", 0.5, 0.3333, 0.3383], ["H", 0.6667, 0.6667, 0.3383], ["H", 0.8333, 0.0, 0.3383], ["H", 0.6667, 0.1667, 0.3383], ["H", 0.8333, 0.5, 0.3383], ["H", 0.0, 0.8333, 0.3383], ["H", 0.0, 0.3333, 0.3383], ["Si", 0.9981, 0.5011, 0.0005], ["Si", 0.1667, 0.8355, 0.0015], ["Si", 1.0, 0.0015, 0.998], ["Si", 0.1696, 0.3379, 0.9982], ["Si", 0.3356, 0.6697, 0.0008], ["Si", 0.331, 0.1669, 0.9982], ["Si", 0.5016, 0.5053, 0.0009], ["Si", 0.6701, 0.8403, 0.0023], ["Si", 0.4997, 0.001, 0.9985], ["Si", 0.6648, 0.3361, 0.9975], ["Si", 0.8308, 0.6697, 0.0008], ["Si", 0.8353, 0.1696, 0.9981], ["C", 0.1671, 0.6676, 0.0135], ["C", 0.334, 0.0024, 0.0129], ["C", 0.1664, 0.169, 0.0123], ["C", 0.3339, 0.5024, 0.0137], ["C", 0.5001, 0.8366, 0.0142], ["C", 0.4985, 0.335, 0.0122], ["C", 0.667, 0.6701, 0.0145], ["C", 0.837, 0.0055, 0.0135], ["C", 0.6671, 0.1693, 0.0118], ["C", 0.8313, 0.5013, 0.0133], ["C", 0.9996, 0.8356, 0.0137], ["C", 0.0014, 0.336, 0.0124], ["Si", 0.1667, 0.6666, 0.0547], ["Si", 0.3337, 0.0009, 0.0542], ["Si", 0.1666, 0.1671, 0.0537], ["Si", 0.3331, 0.4999, 0.0546], ["Si", 0.4999, 0.8342, 0.0548], ["Si", 0.4996, 0.3332, 0.0539], ["Si", 0.6668, 0.667, 0.0551], ["Si", 0.8345, 0.0016, 0.0544], ["Si", 0.6668, 0.1672, 0.0535], ["Si", 0.8326, 0.4996, 0.0543], ["Si", 0.9999, 0.8341, 0.0546], ["Si", 0.0001, 0.3334, 0.054], ["C", 0.1667, 0.5, 0.068], ["C", 0.3333, 0.8333, 0.068], ["C", 0.1667, 1.0, 0.068], ["C", 0.3333, 0.3333, 0.068], ["C", 0.5, 0.6667, 0.068], ["C", 0.5, 0.1667, 0.068], ["C", 0.6667, 0.5, 0.068], ["C", 0.8333, 0.8333, 0.068], ["C", 0.6667, 1.0, 0.068], ["C", 0.8333, 0.3333, 0.068], ["C", 0.0, 0.6667, 0.068], ["C", 0.0, 0.1667, 0.068], ["Si", 0.1667, 0.5, 0.109], ["Si", 0.3333, 0.8333, 0.109], ["Si", 0.1667, 1.0, 0.109], ["Si", 0.3333, 0.3333, 0.109], ["Si", 0.5, 0.6667, 0.109], ["Si", 0.5, 0.1667, 0.109], ["Si", 0.6667, 0.5, 0.109], ["Si", 0.8333, 0.8333, 0.109], ["Si", 0.6667, 1.0, 0.109], ["Si", 0.8333, 0.3333, 0.109], ["Si", 0.0, 0.6667, 0.109], ["Si", 0.0, 0.1667, 0.109], ["C", 0.1667, 0.6667, 0.1226], ["C", 0.3333, 0.0, 0.1226], ["C", 0.1667, 0.1667, 0.1226], ["C", 0.3333, 0.5, 0.1226], ["C", 0.5, 0.8333, 0.1226], ["C", 0.5, 0.3333, 0.1226], ["C", 0.6667, 0.6667, 0.1226], ["C", 0.8333, 0.0, 0.1226], ["C", 0.6667, 0.1667, 0.1226], ["C", 0.8333, 0.5, 0.1226], ["C", 0.0, 0.8333, 0.1226], ["C", 0.0, 0.3333, 0.1226], ["Si", 0.1667, 0.6667, 0.1635], ["Si", 0.3333, 0.0, 0.1635], ["Si", 0.1667, 0.1667, 0.1635], ["Si", 0.3333, 0.5, 0.1635], ["Si", 0.5, 0.8333, 0.1635], ["Si", 0.5, 0.3333, 0.1635], ["Si", 0.6667, 0.6667, 0.1635], ["Si", 0.8333, 0.0, 0.1635], ["Si", 0.6667, 0.1667, 0.1635], ["Si", 0.8333, 0.5, 0.1635], ["Si", 0.0, 0.8333, 0.1635], ["Si", 0.0, 0.3333, 0.1635], ["C", 1.0, 0.5, 0.177], ["C", 0.1667, 0.8333, 0.177], ["C", 0.0, 0.0, 0.177], ["C", 0.1667, 0.3333, 0.177], ["C", 0.3333, 0.6667, 0.177], ["C", 0.3333, 0.1667, 0.177], ["C", 0.5, 0.5, 0.177], ["C", 0.6667, 0.8333, 0.177], ["C", 0.5, 1.0, 0.177], ["C", 0.6667, 0.3333, 0.177], ["C", 0.8333, 0.6667, 0.177], ["C", 0.8333, 0.1667, 0.177], ["Si", 1.0, 0.5, 0.218], ["Si", 0.1667, 0.8333, 0.218], ["Si", 0.0, 0.0, 0.218], ["Si", 0.1667, 0.3333, 0.218], ["Si", 0.3333, 0.6667, 0.218], ["Si", 0.3333, 0.1667, 0.218], ["Si", 0.5, 0.5, 0.218], ["Si", 0.6667, 0.8333, 0.218], ["Si", 0.5, 1.0, 0.218], ["Si", 0.6667, 0.3333, 0.218], ["Si", 0.8333, 0.6667, 0.218], ["Si", 0.8333, 0.1667, 0.218], ["C", 0.1667, 0.6667, 0.2316], ["C", 0.3333, 0.0, 0.2316], ["C", 0.1667, 0.1667, 0.2316], ["C", 0.3333, 0.5, 0.2316], ["C", 0.5, 0.8333, 0.2316], ["C", 0.5, 0.3333, 0.2316], ["C", 0.6667, 0.6667, 0.2316], ["C", 0.8333, 0.0, 0.2316], ["C", 0.6667, 0.1667, 0.2316], ["C", 0.8333, 0.5, 0.2316], ["C", 0.0, 0.8333, 0.2316], ["C", 0.0, 0.3333, 0.2316], ["H", 0.1667, 0.6667, 0.2548], ["H", 0.3333, 0.0, 0.2548], ["H", 0.1667, 0.1667, 0.2548], ["H", 0.3333, 0.5, 0.2548], ["H", 0.5, 0.8333, 0.2548], ["H", 0.5, 0.3333, 0.2548], ["H", 0.6667, 0.6667, 0.2548], ["H", 0.8333, 0.0, 0.2548], ["H", 0.6667, 0.1667, 0.2548], ["H", 0.8333, 0.5, 0.2548], ["H", 0.0, 0.8333, 0.2548], ["H", 0.0, 0.3333, 0.2548], ["La", 0.6762, 0.0164, 0.929], ["La", 0.4611, 0.7369, 0.873], ["O", 0.658, 0.3221, 0.6283], ["O", 0.9288, 0.5783, 0.7138], ["La", 0.3101, 0.9657, 0.9271], ["O", 0.5069, 0.5189, 0.6271], ["O", 0.5857, 0.8871, 0.8242], ["O", 0.91, 0.8591, 0.7956], ["Al", 0.9917, 0.675, 0.9528], ["La", 0.1764, 0.6231, 0.6719], ["La", 0.4493, 0.0064, 0.8036], ["O", 0.3172, 0.2774, 0.8461], ["La", 0.0875, 0.2318, 0.6672], ["Al", 0.943, 0.9619, 0.764], ["Al", 0.9926, 0.8427, 0.642], ["O", 0.9964, 0.997, 0.9628], ["O", 0.8677, 0.9911, 0.8996], ["O", 0.3773, 0.7557, 0.787], ["La", 0.0256, 0.3637, 0.7426], ["O", 0.0885, 0.9755, 0.845], ["O", 0.845, 0.625, 0.7606], ["O", 0.6638, 0.8373, 0.9669], ["O", 0.0754, 0.5007, 0.7896], ["O", 0.3113, 0.7725, 0.903], ["Al", 0.0358, 0.9699, 0.7039], ["O", 0.6876, 0.3131, 0.86], ["O", 0.0354, 0.8962, 0.7381], ["O", 0.6898, 0.7322, 0.8626], ["O", 0.5778, 0.7567, 0.9171], ["O", 0.4923, 0.9896, 0.9631], ["O", 0.6599, 0.3445, 0.9623], ["O", 0.0209, 0.3835, 0.6901], ["Al", 0.6124, 0.7438, 0.7459], ["O", 0.4067, 0.5707, 0.8288], ["O", 0.6493, 0.4943, 0.9016], ["O", 0.6501, 0.636, 0.7234], ["O", 0.8288, 0.1544, 0.6302], ["O", 0.5095, 0.5301, 0.9649], ["O", 0.9961, 0.5179, 0.9643], ["Al", 0.6051, 0.1747, 0.7288], ["O", 0.7782, 0.9165, 0.745], ["La", 0.5639, 0.4725, 0.8526], ["Al", 0.7822, 0.0281, 0.7155], ["Al", 0.032, 0.8336, 0.8204], ["O", 0.9706, 0.093, 0.7093], ["O", 0.3074, 0.488, 0.6742], ["O", 0.6201, 0.6949, 0.7825], ["La", 0.7962, 0.3728, 0.6681], ["O", 0.5242, 0.9956, 0.6299], ["O", 0.1885, 0.3523, 0.6244], ["La", 0.0577, 0.1658, 0.927], ["La", 0.4389, 0.3493, 0.9282], ["O", 0.3502, 0.671, 0.9647], ["O", 0.583, 0.1828, 0.6913], ["Al", 0.5131, 0.6871, 0.9513], ["O", 0.6451, 0.4749, 0.8034], ["O", 0.9673, 0.326, 0.9087], ["O", 0.6868, 0.4894, 0.6864], ["Al", 0.7765, 0.6583, 0.7939], ["La", 0.1949, 0.3333, 0.8124], ["Al", 0.6794, 0.9918, 0.6453], ["La", 0.822, 0.0014, 0.8497], ["O", 0.634, 0.0177, 0.8759], ["O", 0.7694, 0.1729, 0.7301], ["O", 0.0646, 0.1441, 0.7699], ["O", 0.3399, 0.4806, 0.9041], ["O", 0.2088, 0.1045, 0.6928], ["O", 0.8393, 0.6853, 0.6285], ["La", 0.8617, 0.3942, 0.8238], ["O", 0.6238, 0.3471, 0.7424], ["O", 0.1748, 0.8248, 0.8028], ["O", 0.1537, 0.8203, 0.9655], ["O", 0.3264, 0.1594, 0.9627], ["O", 0.6702, 0.8392, 0.628], ["O", 0.3262, 0.1739, 0.6286], ["Al", 0.501, 0.7204, 0.8056], ["O", 0.841, 0.1697, 0.9626], ["O", 0.972, 0.6522, 0.9159], ["O", 0.0069, 0.0035, 0.6278], ["Al", 0.255, 0.1044, 0.8615], ["O", 0.3022, 0.8432, 0.6944], ["La", 0.6603, 0.671, 0.6717], ["O", 0.6704, 0.2302, 0.7937], ["Al", 0.01, 0.7141, 0.7404], ["O", 0.2466, 0.4035, 0.7484], ["O", 0.2389, 0.1166, 0.8997], ["O", 0.3982, 0.2126, 0.784], ["Al", 0.3672, 0.8453, 0.7302], ["O", 0.9424, 0.8385, 0.6779], ["Al", 0.3449, 0.504, 0.6382], ["La", 0.3798, 0.0615, 0.6648], ["O", 0.1513, 0.8369, 0.6308], ["O", 0.1814, 0.7279, 0.7473], ["Al", 0.5856, 0.3253, 0.7813], ["O", 0.8921, 0.6514, 0.8242], ["O", 0.5452, 0.1623, 0.9105], ["O", 0.4887, 0.7814, 0.7296], ["O", 0.1786, 0.35, 0.9628], ["Al", 0.1922, 0.6866, 0.7851], ["La", 0.7908, 0.385, 0.9194], ["Al", 0.5651, 0.138, 0.8733], ["O", 0.7077, 0.9631, 0.681], ["Al", 0.7372, 0.5285, 0.7251], ["O", 0.3985, 0.063, 0.8539], ["La", 0.177, 0.5348, 0.9245], ["La", 0.2882, 0.2248, 0.7429], ["O", 0.9664, 0.2439, 0.8302], ["La", 0.7992, 0.7464, 0.9084], ["O", 0.4524, 0.0248, 0.7447], ["O", 0.3324, 0.6569, 0.6275], ["O", 0.0028, 0.5041, 0.6309], ["O", 0.8373, 0.674, 0.965]]}, "structure_after_r2scan": {"lattice_angstrom": [[9.228, 5.328, 0.0], [-9.228, 5.328, 0.0], [0.0, 0.0, 46.207]], "sites_fractional": [["Si", 0.9981, 0.4998, 0.5952], ["Si", 0.1658, 0.833, 0.594], ["Si", 0.0005, 0.0015, 0.5931], ["Si", 0.1665, 0.3337, 0.5917], ["Si", 0.3327, 0.6707, 0.5908], ["Si", 0.3325, 0.1698, 0.5951], ["Si", 0.5058, 0.5003, 0.5907], ["Si", 0.6673, 0.8294, 0.592], ["Si", 0.5061, 0.9983, 0.5934], ["Si", 0.664, 0.3294, 0.5937], ["Si", 0.8318, 0.6642, 0.5923], ["Si", 0.8319, 0.1642, 0.5943], ["C", 0.164, 0.6668, 0.5799], ["C", 0.3357, 0.0004, 0.582], ["C", 0.1665, 0.1671, 0.5796], ["C", 0.3353, 0.5018, 0.5788], ["C", 0.5016, 0.8328, 0.5786], ["C", 0.4992, 0.3312, 0.5793], ["C", 0.669, 0.6664, 0.5782], ["C", 0.8335, 0.9996, 0.5797], ["C", 0.6678, 0.1654, 0.5795], ["C", 0.8322, 0.4978, 0.5802], ["C", 0.0007, 0.8335, 0.5796], ["C", 0.9982, 0.3327, 0.5808], ["Si", 0.1654, 0.6667, 0.5388], ["Si", 0.3339, 0.0002, 0.5396], ["Si", 0.1666, 0.1666, 0.5387], ["Si", 0.3337, 0.5002, 0.5381], ["Si", 0.5005, 0.8336, 0.5382], ["Si", 0.4997, 0.3324, 0.5387], ["Si", 0.6674, 0.6668, 0.5379], ["Si", 0.8335, 0.0003, 0.5388], ["Si", 0.6669, 0.1663, 0.5388], ["Si", 0.8332, 0.4994, 0.5391], ["Si", 0.0002, 0.8333, 0.5387], ["Si", 0.9988, 0.3329, 0.5391], ["C", 0.1667, 0.5, 0.5251], ["C", 0.3333, 0.8333, 0.5251], ["C", 0.1667, 1.0, 0.5251], ["C", 0.3333, 0.3333, 0.5251], ["C", 0.5, 0.6667, 0.5251], ["C", 0.5, 0.1667, 0.5251], ["C", 0.6667, 0.5, 0.5251], ["C", 0.8333, 0.8333, 0.5251], ["C", 0.6667, 1.0, 0.5251], ["C", 0.8333, 0.3333, 0.5251], ["C", 0.0, 0.6667, 0.5251], ["C", 0.0, 0.1667, 0.5251], ["Si", 0.1667, 0.5, 0.4841], ["Si", 0.3333, 0.8333, 0.4841], ["Si", 0.1667, 1.0, 0.4841], ["Si", 0.3333, 0.3333, 0.4841], ["Si", 0.5, 0.6667, 0.4841], ["Si", 0.5, 0.1667, 0.4841], ["Si", 0.6667, 0.5, 0.4841], ["Si", 0.8333, 0.8333, 0.4841], ["Si", 0.6667, 1.0, 0.4841], ["Si", 0.8333, 0.3333, 0.4841], ["Si", 0.0, 0.6667, 0.4841], ["Si", 0.0, 0.1667, 0.4841], ["C", 0.1667, 0.6667, 0.4704], ["C", 0.3333, 0.0, 0.4704], ["C", 0.1667, 0.1667, 0.4704], ["C", 0.3333, 0.5, 0.4704], ["C", 0.5, 0.8333, 0.4704], ["C", 0.5, 0.3333, 0.4704], ["C", 0.6667, 0.6667, 0.4704], ["C", 0.8333, 0.0, 0.4704], ["C", 0.6667, 0.1667, 0.4704], ["C", 0.8333, 0.5, 0.4704], ["C", 0.0, 0.8333, 0.4704], ["C", 0.0, 0.3333, 0.4704], ["Si", 0.1667, 0.6667, 0.4296], ["Si", 0.3333, 0.0, 0.4296], ["Si", 0.1667, 0.1667, 0.4296], ["Si", 0.3333, 0.5, 0.4296], ["Si", 0.5, 0.8333, 0.4296], ["Si", 0.5, 0.3333, 0.4296], ["Si", 0.6667, 0.6667, 0.4296], ["Si", 0.8333, 0.0, 0.4296], ["Si", 0.6667, 0.1667, 0.4296], ["Si", 0.8333, 0.5, 0.4296], ["Si", 0.0, 0.8333, 0.4296], ["Si", 0.0, 0.3333, 0.4296], ["C", 1.0, 0.5, 0.4161], ["C", 0.1667, 0.8333, 0.4161], ["C", 0.0, 0.0, 0.4161], ["C", 0.1667, 0.3333, 0.4161], ["C", 0.3333, 0.6667, 0.4161], ["C", 0.3333, 0.1667, 0.4161], ["C", 0.5, 0.5, 0.4161], ["C", 0.6667, 0.8333, 0.4161], ["C", 0.5, 1.0, 0.4161], ["C", 0.6667, 0.3333, 0.4161], ["C", 0.8333, 0.6667, 0.4161], ["C", 0.8333, 0.1667, 0.4161], ["Si", 1.0, 0.5, 0.3751], ["Si", 0.1667, 0.8333, 0.3751], ["Si", 0.0, 0.0, 0.3751], ["Si", 0.1667, 0.3333, 0.3751], ["Si", 0.3333, 0.6667, 0.3751], ["Si", 0.3333, 0.1667, 0.3751], ["Si", 0.5, 0.5, 0.3751], ["Si", 0.6667, 0.8333, 0.3751], ["Si", 0.5, 1.0, 0.3751], ["Si", 0.6667, 0.3333, 0.3751], ["Si", 0.8333, 0.6667, 0.3751], ["Si", 0.8333, 0.1667, 0.3751], ["C", 0.1667, 0.6667, 0.3615], ["C", 0.3333, 0.0, 0.3615], ["C", 0.1667, 0.1667, 0.3615], ["C", 0.3333, 0.5, 0.3615], ["C", 0.5, 0.8333, 0.3615], ["C", 0.5, 0.3333, 0.3615], ["C", 0.6667, 0.6667, 0.3615], ["C", 0.8333, 0.0, 0.3615], ["C", 0.6667, 0.1667, 0.3615], ["C", 0.8333, 0.5, 0.3615], ["C", 0.0, 0.8333, 0.3615], ["C", 0.0, 0.3333, 0.3615], ["H", 0.1667, 0.6667, 0.3383], ["H", 0.3333, 0.0, 0.3383], ["H", 0.1667, 0.1667, 0.3383], ["H", 0.3333, 0.5, 0.3383], ["H", 0.5, 0.8333, 0.3383], ["H", 0.5, 0.3333, 0.3383], ["H", 0.6667, 0.6667, 0.3383], ["H", 0.8333, 0.0, 0.3383], ["H", 0.6667, 0.1667, 0.3383], ["H", 0.8333, 0.5, 0.3383], ["H", 0.0, 0.8333, 0.3383], ["H", 0.0, 0.3333, 0.3383], ["Si", 0.9974, 0.498, 0.0012], ["Si", 0.166, 0.8331, 0.0017], ["Si", 0.9982, 0.999, 0.9987], ["Si", 0.1675, 0.3345, 0.9987], ["Si", 0.3352, 0.6671, 0.0011], ["Si", 0.3297, 0.164, 0.9984], ["Si", 0.5002, 0.5013, 0.0013], ["Si", 0.6681, 0.8363, 0.0026], ["Si", 0.4999, 0.9986, 0.999], ["Si", 0.6638, 0.3337, 0.998], ["Si", 0.8308, 0.6674, 0.001], ["Si", 0.8329, 0.1671, 0.9987], ["C", 0.1668, 0.6655, 0.0137], ["C", 0.3334, 1.0, 0.0129], ["C", 0.1653, 0.1665, 0.0125], ["C", 0.3328, 0.4996, 0.0139], ["C", 0.4994, 0.8342, 0.0145], ["C", 0.4974, 0.3322, 0.0126], ["C", 0.6665, 0.6672, 0.0145], ["C", 0.8348, 0.0024, 0.0136], ["C", 0.6658, 0.1675, 0.0123], ["C", 0.8308, 0.4992, 0.0135], ["C", 0.9992, 0.8337, 0.0139], ["C", 0.9999, 0.333, 0.0129], ["Si", 0.1669, 0.6662, 0.0547], ["Si", 0.3336, 0.0003, 0.0542], ["Si", 0.1664, 0.1666, 0.0537], ["Si", 0.3329, 0.4994, 0.0546], ["Si", 0.4997, 0.8338, 0.0549], ["Si", 0.4992, 0.3327, 0.0539], ["Si", 0.6668, 0.6665, 0.055], ["Si", 0.834, 0.001, 0.0544], ["Si", 0.6665, 0.1668, 0.0536], ["Si", 0.8324, 0.4993, 0.0544], ["Si", 0.9998, 0.8338, 0.0546], ["Si", 0.9998, 0.3328, 0.0541], ["C", 0.1667, 0.5, 0.068], ["C", 0.3333, 0.8333, 0.068], ["C", 0.1667, 1.0, 0.068], ["C", 0.3333, 0.3333, 0.068], ["C", 0.5, 0.6667, 0.068], ["C", 0.5, 0.1667, 0.068], ["C", 0.6667, 0.5, 0.068], ["C", 0.8333, 0.8333, 0.068], ["C", 0.6667, 1.0, 0.068], ["C", 0.8333, 0.3333, 0.068], ["C", 0.0, 0.6667, 0.068], ["C", 0.0, 0.1667, 0.068], ["Si", 0.1667, 0.5, 0.109], ["Si", 0.3333, 0.8333, 0.109], ["Si", 0.1667, 1.0, 0.109], ["Si", 0.3333, 0.3333, 0.109], ["Si", 0.5, 0.6667, 0.109], ["Si", 0.5, 0.1667, 0.109], ["Si", 0.6667, 0.5, 0.109], ["Si", 0.8333, 0.8333, 0.109], ["Si", 0.6667, 1.0, 0.109], ["Si", 0.8333, 0.3333, 0.109], ["Si", 0.0, 0.6667, 0.109], ["Si", 0.0, 0.1667, 0.109], ["C", 0.1667, 0.6667, 0.1226], ["C", 0.3333, 0.0, 0.1226], ["C", 0.1667, 0.1667, 0.1226], ["C", 0.3333, 0.5, 0.1226], ["C", 0.5, 0.8333, 0.1226], ["C", 0.5, 0.3333, 0.1226], ["C", 0.6667, 0.6667, 0.1226], ["C", 0.8333, 0.0, 0.1226], ["C", 0.6667, 0.1667, 0.1226], ["C", 0.8333, 0.5, 0.1226], ["C", 0.0, 0.8333, 0.1226], ["C", 0.0, 0.3333, 0.1226], ["Si", 0.1667, 0.6667, 0.1635], ["Si", 0.3333, 0.0, 0.1635], ["Si", 0.1667, 0.1667, 0.1635], ["Si", 0.3333, 0.5, 0.1635], ["Si", 0.5, 0.8333, 0.1635], ["Si", 0.5, 0.3333, 0.1635], ["Si", 0.6667, 0.6667, 0.1635], ["Si", 0.8333, 0.0, 0.1635], ["Si", 0.6667, 0.1667, 0.1635], ["Si", 0.8333, 0.5, 0.1635], ["Si", 0.0, 0.8333, 0.1635], ["Si", 0.0, 0.3333, 0.1635], ["C", 1.0, 0.5, 0.177], ["C", 0.1667, 0.8333, 0.177], ["C", 0.0, 0.0, 0.177], ["C", 0.1667, 0.3333, 0.177], ["C", 0.3333, 0.6667, 0.177], ["C", 0.3333, 0.1667, 0.177], ["C", 0.5, 0.5, 0.177], ["C", 0.6667, 0.8333, 0.177], ["C", 0.5, 1.0, 0.177], ["C", 0.6667, 0.3333, 0.177], ["C", 0.8333, 0.6667, 0.177], ["C", 0.8333, 0.1667, 0.177], ["Si", 1.0, 0.5, 0.218], ["Si", 0.1667, 0.8333, 0.218], ["Si", 0.0, 0.0, 0.218], ["Si", 0.1667, 0.3333, 0.218], ["Si", 0.3333, 0.6667, 0.218], ["Si", 0.3333, 0.1667, 0.218], ["Si", 0.5, 0.5, 0.218], ["Si", 0.6667, 0.8333, 0.218], ["Si", 0.5, 1.0, 0.218], ["Si", 0.6667, 0.3333, 0.218], ["Si", 0.8333, 0.6667, 0.218], ["Si", 0.8333, 0.1667, 0.218], ["C", 0.1667, 0.6667, 0.2316], ["C", 0.3333, 0.0, 0.2316], ["C", 0.1667, 0.1667, 0.2316], ["C", 0.3333, 0.5, 0.2316], ["C", 0.5, 0.8333, 0.2316], ["C", 0.5, 0.3333, 0.2316], ["C", 0.6667, 0.6667, 0.2316], ["C", 0.8333, 0.0, 0.2316], ["C", 0.6667, 0.1667, 0.2316], ["C", 0.8333, 0.5, 0.2316], ["C", 0.0, 0.8333, 0.2316], ["C", 0.0, 0.3333, 0.2316], ["H", 0.1667, 0.6667, 0.2548], ["H", 0.3333, 0.0, 0.2548], ["H", 0.1667, 0.1667, 0.2548], ["H", 0.3333, 0.5, 0.2548], ["H", 0.5, 0.8333, 0.2548], ["H", 0.5, 0.3333, 0.2548], ["H", 0.6667, 0.6667, 0.2548], ["H", 0.8333, 0.0, 0.2548], ["H", 0.6667, 0.1667, 0.2548], ["H", 0.8333, 0.5, 0.2548], ["H", 0.0, 0.8333, 0.2548], ["H", 0.0, 0.3333, 0.2548], ["La", 0.6835, 0.0045, 0.9296], ["La", 0.4646, 0.7206, 0.8738], ["O", 0.6556, 0.317, 0.6284], ["O", 0.936, 0.5682, 0.712], ["La", 0.3196, 0.9559, 0.928], ["O", 0.5069, 0.513, 0.6263], ["O", 0.5923, 0.8676, 0.8248], ["O", 0.9195, 0.8451, 0.7949], ["Al", 0.9929, 0.669, 0.9531], ["La", 0.1736, 0.6173, 0.6703], ["La", 0.4561, 0.9841, 0.8045], ["O", 0.33, 0.2638, 0.8489], ["La", 0.1729, 0.2635, 0.6751], ["Al", 0.9481, 0.9497, 0.7636], ["Al", 0.988, 0.8318, 0.6415], ["O", 0.993, 0.9937, 0.9635], ["O", 0.8754, 0.9792, 0.9002], ["O", 0.3802, 0.7333, 0.7889], ["La", 0.0398, 0.33, 0.7395], ["O", 0.0985, 0.9631, 0.8445], ["O", 0.8565, 0.6104, 0.7599], ["O", 0.6586, 0.8284, 0.9673], ["O", 0.0887, 0.4768, 0.7875], ["O", 0.3194, 0.7629, 0.9036], ["Al", 0.0342, 0.9506, 0.7017], ["O", 0.6981, 0.2969, 0.859], ["O", 0.0411, 0.8865, 0.7376], ["O", 0.6975, 0.7183, 0.8633], ["O", 0.583, 0.7435, 0.9174], ["O", 0.4959, 0.9865, 0.9636], ["O", 0.6586, 0.3421, 0.9628], ["O", 0.0436, 0.3812, 0.6901], ["Al", 0.6224, 0.7324, 0.7456], ["O", 0.4158, 0.5506, 0.8292], ["O", 0.6537, 0.4796, 0.9011], ["O", 0.6631, 0.6265, 0.7234], ["O", 0.8184, 0.1471, 0.6303], ["O", 0.5073, 0.5213, 0.9653], ["O", 0.9961, 0.5124, 0.9651], ["Al", 0.6137, 0.1597, 0.7272], ["O", 0.7862, 0.9081, 0.7445], ["La", 0.5823, 0.4622, 0.8515], ["Al", 0.7882, 0.0128, 0.7131], ["Al", 0.0385, 0.8179, 0.8202], ["O", 0.973, 0.0759, 0.7055], ["O", 0.3526, 0.5225, 0.6727], ["O", 0.6297, 0.6802, 0.7825], ["La", 0.8, 0.3524, 0.6662], ["O", 0.5254, 0.9864, 0.6293], ["O", 0.1882, 0.3575, 0.6271], ["La", 0.0679, 0.1577, 0.9274], ["La", 0.4455, 0.3418, 0.9284], ["O", 0.3507, 0.6667, 0.9651], ["O", 0.5856, 0.162, 0.6903], ["Al", 0.5103, 0.6763, 0.9513], ["O", 0.6576, 0.457, 0.8021], ["O", 0.9717, 0.3148, 0.9103], ["O", 0.686, 0.4668, 0.6863], ["Al", 0.7858, 0.6421, 0.7926], ["La", 0.2014, 0.3078, 0.8158], ["Al", 0.6798, 0.9794, 0.6452], ["La", 0.8255, 0.9824, 0.8504], ["O", 0.6396, 0.0006, 0.8762], ["O", 0.7797, 0.1598, 0.7285], ["O", 0.0746, 0.1329, 0.7704], ["O", 0.3413, 0.4731, 0.9067], ["O", 0.2168, 0.0715, 0.6935], ["O", 0.8343, 0.6766, 0.628], ["La", 0.8695, 0.378, 0.8219], ["O", 0.6316, 0.3288, 0.7422], ["O", 0.1799, 0.8012, 0.8041], ["O", 0.1533, 0.8163, 0.9656], ["O", 0.3247, 0.1556, 0.9629], ["O", 0.6664, 0.8276, 0.6275], ["O", 0.3257, 0.1737, 0.6301], ["Al", 0.5085, 0.7015, 0.8059], ["O", 0.8343, 0.1662, 0.9632], ["O", 0.9768, 0.6423, 0.9163], ["O", 0.003, 0.9931, 0.6286], ["Al", 0.2639, 0.0862, 0.8622], ["O", 0.3072, 0.8305, 0.6942], ["La", 0.6512, 0.646, 0.6705], ["O", 0.6758, 0.2078, 0.7941], ["Al", 0.0172, 0.7013, 0.7388], ["O", 0.2402, 0.3256, 0.7259], ["O", 0.2447, 0.1, 0.9003], ["O", 0.4069, 0.1937, 0.7863], ["Al", 0.3733, 0.8329, 0.7293], ["O", 0.9411, 0.8126, 0.6778], ["Al", 0.3523, 0.5172, 0.6356], ["La", 0.3846, 0.0447, 0.6621], ["O", 0.1501, 0.8303, 0.6307], ["O", 0.19, 0.7208, 0.7475], ["Al", 0.5934, 0.3043, 0.7808], ["O", 0.8951, 0.6366, 0.8245], ["O", 0.5567, 0.1507, 0.9105], ["O", 0.4902, 0.7653, 0.7327], ["O", 0.1739, 0.3435, 0.9633], ["Al", 0.1969, 0.6664, 0.7843], ["La", 0.7948, 0.3717, 0.9212], ["Al", 0.5751, 0.1241, 0.8732], ["O", 0.6937, 0.9386, 0.6811], ["Al", 0.7439, 0.5131, 0.7236], ["O", 0.4064, 0.0448, 0.8544], ["La", 0.1763, 0.527, 0.9259], ["La", 0.2875, 0.1583, 0.7437], ["O", 0.9778, 0.2317, 0.8327], ["La", 0.8031, 0.7334, 0.9091], ["O", 0.4569, 0.0141, 0.7441], ["O", 0.3306, 0.6642, 0.6266], ["O", 0.9978, 0.5025, 0.6307], ["O", 0.8396, 0.6706, 0.9651]]}, "definitions": "The barrier for holes is the channel's valence edge less the insulator's, and that for electrons is the insulator's conduction edge less the channel's. By our own rule, the glass's valence edge passes over one filled level for every 20 anions, which in oxides usually puts it 0.2 to 0.7 eV under the highest, and with nitrogen can put it further. Its conduction edge passes over up to as many empty levels that are spread over fewer than ten atoms.", "notes_on_the_results": {"known_limit": "Against 12 measured cases on GaN and SiC, ten of this method's conduction edges were within about 0.8 eV, as often high as low. MgO's was about 3 eV too low, and that of an oxide of Al and Ti 1.5 eV too high. So a change in the barrier for electrons between insulators was no better than predicting none. "}, "run_times": ["r²SCAN and HSE06 on the channel's crystal (8 atoms): 8 s on 16 vCPUs (Intel Xeon).", "melt, quench and vibrations of the glass with PET-MAD, 6 runs (105 atoms): 854 to 948 s each on 4 vCPUs (Intel Xeon).", "r²SCAN relaxation of the glass in the DFT code, 6 runs (105 atoms): 147 to 746 s each on 16 vCPUs (AMD EPYC, Intel Xeon).", "levels of the glass in the DFT code, once with HSE06 and twice with dielectric-dependent PBE0, 6 runs (105 atoms): 318 to 396 s each on 16 vCPUs (AMD EPYC, Intel Xeon).", "melt and quench of the insulator on the channel with PET-MAD, 10 runs (280 atoms): 1,073 to 2,052 s each on 16 vCPUs (AMD EPYC, Intel Xeon).", "r²SCAN relaxation of the stack in the DFT code, 10 runs (376 atoms): 181 to 873 s each on 16 vCPUs (AMD EPYC, Intel Xeon)."]}